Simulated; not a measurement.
{"formula": "TaPd5P", "space_group": "P4/mmm", "property": "electric field gradients and quadrupole couplings", "method": {"name": "r²SCAN", "program": "dft", "known_error": "In our tests on 74 crystals, 83 quadrupole couplings of various elements lay typically 10% from the measured ones, and within 25% four times in five, though small ones can be far off."}, "notes": ["The gradients are for atoms at rest. Vzz is the tensor's principal value of largest size. A coupling is the size of eQVzz/h, for the isotope's tabulated quadrupole moment Q (Stone, IAEA, INDC(NDS)-0833, 2021). A site's number counts its element's sites in the structure's order.", "Spin–orbit coupling is left out, which can move the gradients at and beside Ta. In our tests it moved some heavy elements' by next to nothing, and Bi's in Bi₂Se₃ by over half."], "caution": "Some of these results are doubtful; see the notes after them.", "structure": {"cell": {"a": 3.964, "c": 6.798}, "sites": [["Ta", "1a", 0, 0, 0], ["Pd", "1c", 0.5, 0.5, 0], ["Pd", "4i", 0, 0.5, 0.2869], ["P", "1d", 0.5, 0.5, 0.5]], "relaxed_in": "r²SCAN", "starting_structure": "a calculated one from the Alexandria database"}, "values": {"sites": {"Ta": {"Vzz_1e21_V_per_m2": 8.05, "asymmetry": 0.0, "Vzz_axis": "along c", "isotope": "181Ta", "quadrupole_coupling_size_MHz": 617, "highest_NQR_line_MHz": 132}, "Pd1": {"Vzz_1e21_V_per_m2": null}, "Pd2": {"Vzz_1e21_V_per_m2": null}, "P": {"Vzz_1e21_V_per_m2": 4.38, "asymmetry": 0.0}}}, "ground_state": {"method": "r²SCAN", "program": "dft", "energy_above_hull_meV_per_atom": 68, "magnetic_order": "none"}, "notes_on_the_results": {"notes": ["In 10²¹ V/m², Vzz comes out as −1.65 (asymmetry 0.00) at Pd1 and −4.54 (asymmetry 0.83) at Pd2. That isn't given as a value, since it's what is left of large parts that cancel, on which our codes have disagreed.", "By Löwdin's projections, Ta's d orbitals hold 3.70 electrons, and dxy + dx²−y² − (dxz + dyz)/2 − dz² is +0.19, with z along the axis of Vzz. These counts move charge from anions to cations, so they compare only between sites with like neighbours, and to about 0.03 electron. A positive imbalance makes Vzz more positive, but uneven p orbitals, which aren't counted, often outweigh it.", "At P, a coarser mesh of k-points may change the gradient by up to a quarter, or by 0.04 × 10²¹ V/m² where it is small.", "Where the asymmetry is near 1, Vzz's sign and axis say little."]}, "run_times": {"this_property": ["r²SCAN single point with electric field gradients (7 atoms, 3,600 k-points): 18 s on 16 vCPUs (Intel Xeon).", "r²SCAN single point with electric field gradients (7 atoms, 1,728 k-points): 34 s on 4 vCPUs (Intel Xeon).", "r²SCAN single point (7 atoms, 810 k-points): 19 s on 4 vCPUs (Intel Xeon).", "Together these used 8.3 vCPU-minutes."]}}